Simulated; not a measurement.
{"formula": "C8H12BClN4Se2Zn", "space_group": "P-1", "property": "relaxed structure and formation energy", "method": {"name": "r²SCAN+rVV10", "program": "dft", "known_error": "On molecular and organic crystals with hydrogen in our tests, none with a Hubbard U, it put 14 formation energies 0.1 eV per atom below their measured enthalpies, and made volumes 5% too small, on average. Its competing phases and elements may have used any of our builds. Put on one zero, their energies agreed within 0.13 meV per atom in nine of ten, but about one magnetic run in fifty ended in another state."}, "notes": ["The hull is built from a list of measured and predicted phases of these elements, in the same method. Most of those were relaxed by a learned potential and then loosely by DFT, which in a few left the potential's cell as it was.", "The formation energy leaves out zero-point energy, which matters with so much hydrogen.", "The cohesive energy is relative to free atoms, and not to free molecules.", "An organic compound can lie far above the hull and still keep, since its bonds change only over high barriers.", "The groups are judged by their atoms' distances, and leave out bonds to metals.", "A label such as C1 counts that element's sites, in the structure's order.", "Our list of phases has no other structure of this formula, so none was compared.", "In a crystal of molecules, the gap in r²SCAN+rVV10 was typically 35 to 45% narrower than by G₀W₀ in our tests."], "structure": {"cell": {"a": 7.394, "b": 8.295, "c": 11.631, "alpha": 71.59, "beta": 78.37, "gamma": 71.43}, "sites": [["Zn", "2i", 0.0967, 0.0759, 0.3295], ["B", "2i", 0.4837, 0.0779, 0.7467], ["C", "2i", 0.2182, 0.717, -0.0078], ["C", "2i", 0.3009, 0.3622, 0.6016], ["C", "2i", 0.3013, 0.4385, 0.4798], ["C", "2i", 0.3241, 0.8177, 0.1416], ["C", "2i", 0.3692, 0.2162, 0.9284], ["C", "2i", 0.4483, 0.7985, 0.4891], ["C", "2i", 0.448, 0.2709, 0.9999], ["C", "2i", 0.4879, 0.6323, 0.7059], ["N", "2i", 0.3606, 0.751, 0.0445], ["N", "2i", 0.4573, 0.2153, 0.6206], ["N", "2i", 0.4585, 0.3367, 0.4244], ["N", "2i", 0.4889, 0.8383, 0.1594], ["H", "2i", 0.1401, 0.6338, 0.0628], ["H", "2i", 0.1186, 0.8413, 0.9497], ["H", "2i", 0.2005, 0.4002, 0.6759], ["H", "2i", 0.2061, 0.5543, 0.4272], ["H", "2i", 0.2247, 0.2098, 0.9326], ["H", "2i", 0.2915, 0.6481, -0.0766], ["H", "2i", 0.3418, 0.0262, 0.7833], ["H", "2i", 0.449, 0.7575, 0.7291], ["H", "2i", 0.3858, 0.3186, 0.0791], ["H", "2i", 0.3774, 0.0461, 0.2627], ["H", "2i", 0.3877, 0.4571, 0.249], ["H", "2i", 0.3661, 0.5758, 0.7341], ["Se", "2i", 0.0813, 0.8628, 0.2305], ["Se", "2i", 0.2335, 0.9791, 0.5226], ["Cl", "2i", 0.0362, 0.3592, 0.2234]], "relaxed_in": "r²SCAN+rVV10", "before_relaxation": {"source": "a measured one from the Crystallography Open Database", "space_group": "P-1", "cell": {"a": 7.567, "b": 8.563, "c": 11.889, "alpha": 70.09, "beta": 76.19, "gamma": 70.4}, "sites": [["Zn", "2i", 0.0972, 0.0802, 0.3326], ["B", "2i", 0.4789, 0.0776, 0.7476], ["C", "2i", 0.2212, 0.7276, 0.0052], ["C", "2i", 0.307, 0.3585, 0.6003], ["C", "2i", 0.3129, 0.4328, 0.4803], ["C", "2i", 0.3295, 0.8232, 0.1483], ["C", "2i", 0.3685, 0.2168, 0.9255], ["C", "2i", 0.4457, 0.8027, 0.4869], ["C", "2i", 0.4468, 0.2664, 0.9929], ["C", "2i", 0.4752, 0.6389, 0.704], ["N", "2i", 0.3629, 0.7589, 0.0532], ["N", "2i", 0.4578, 0.212, 0.621], ["N", "2i", 0.4689, 0.3308, 0.4256], ["N", "2i", 0.4912, 0.8405, 0.1627], ["H", "2i", 0.0989, 0.7552, 0.0541], ["H", "2i", 0.2131, 0.7998, 0.9225], ["H", "2i", 0.2152, 0.3998, 0.6601], ["H", "2i", 0.2273, 0.5346, 0.4413], ["H", "2i", 0.2403, 0.2203, 0.936], ["H", "2i", 0.2576, 0.6069, 0.007], ["H", "2i", 0.343, 0.038, 0.785], ["H", "2i", 0.3612, 0.7281, 0.7198], ["H", "2i", 0.3842, 0.31, 0.0589], ["H", "2i", 0.4, 0.052, 0.253], ["H", "2i", 0.4237, 0.3582, 0.2602], ["H", "2i", 0.4509, 0.5266, 0.7391], ["Se", "2i", 0.0873, 0.8722, 0.2388], ["Se", "2i", 0.2355, 0.9846, 0.5198], ["Cl", "2i", 0.0402, 0.3579, 0.2293]]}}, "values": {"formation_energy_eV_per_atom": -0.175, "energy_above_hull_meV_per_atom": 253, "cohesive_energy_eV_per_atom": 4.44, "band_gap_eV": 3.54, "gap_is_direct": false, "least_direct_gap_eV": 3.67, "density_g_per_cm3": 2.26, "volume_Å3_per_atom": 10.99, "magnetic_order": "none", "covalent_groups_of_non_metals_per_formula_unit": {"C8H12BN4Se2": 1}, "dimensions_of_bonding": 0, "is_polar": false, "nearest_neighbours_Å": {"C–H": 1.08, "B–H": 1.21, "C–N": 1.35, "C–Se": 1.87, "Zn–H": 2.03, "Zn–Cl": 2.23}, "neighbours": {"Zn": "1 H at 2.03 Å, 1 Cl at 2.23 Å and 3 Se (1 at 2.43, 1 at 2.44 and 1 at 2.77 Å)", "B": "2 H at 1.21 and 1.22 Å (110° apart) and 2 N at 1.54 and 1.55 Å (N–B–N 111°)", "C1 and C8": "3 H at 1.09 Å and 1 N at 1.45 Å", "C2, C3, C5 and C7": "1 H at 1.08 Å, 1 C at 1.36 Å and 1 N at 1.38 Å (C–C–N 107 to 108°)", "C4 and C6": "2 N at 1.35 Å (108° apart) and 1 Se at 1.87 to 1.88 Å", "N1 and N3": "3 C at 1.35 to 1.45 Å", "N2 and N4": "2 C at 1.35 to 1.38 Å (108° apart) and 1 B at 1.54 to 1.55 Å", "H1, H2, H3, H4, H5, H6, H8, H9, H11 and H12": "1 C at 1.08 to 1.09 Å", "H7": "1 B at 1.21 Å", "H10": "1 B at 1.22 Å and 1 Zn at 2.03 Å", "Se1": "1 C at 1.87 Å and 1 Zn at 2.43 Å (C–Se–Zn 102°)", "Se2": "1 C at 1.88 Å and 2 Zn at 2.44 and 2.77 Å", "Cl": "1 Zn at 2.23 Å"}, "shortest_distances_of_other_pairs_Å": {"Zn–B": 3.02, "Zn–Zn": 3.88}, "lowest_mixture_of_other_formulas": [{"formula": "C", "share_of_atoms": 0.259}, {"formula": "NH4Cl", "space_group": "P-43m", "share_of_atoms": 0.207, "formation_energy_eV_per_atom": -0.706, "structure_is_from": "the Materials Project"}, {"formula": "NH3", "space_group": "P2_13", "share_of_atoms": 0.184, "formation_energy_eV_per_atom": -0.365, "structure_is_from": "the Materials Project"}, {"formula": "Zn(NH3)2Se4", "space_group": "P2_1", "share_of_atoms": 0.149, "formation_energy_eV_per_atom": -0.381, "structure_is_from": "the Materials Project"}, {"formula": "CH4", "space_group": "I-43m", "share_of_atoms": 0.086, "formation_energy_eV_per_atom": -0.258, "structure_is_from": "the Materials Project"}, {"formula": "BN", "space_group": "P6_3/mmc", "share_of_atoms": 0.069, "formation_energy_eV_per_atom": -1.409, "structure_is_from": "the Materials Project"}, {"formula": "ZnSe", "space_group": "F-43m", "share_of_atoms": 0.046, "formation_energy_eV_per_atom": -0.828, "structure_is_from": "the Materials Project"}], "energy_above_that_mixture_meV_per_atom": 253}, "measured": ["The calculation began from the structure of COD 7005090 (Landry et al., Dalton transactions, 2007, doi:10.1039/b616630j)."], "notes_on_the_results": {"notes": ["DFT reaches this structure both by itself and after a learned potential has taken the relaxation's first steps. No distortion of lower symmetry was looked for, except any that an order of spins or orbitals brings, so the crystal may be unstable against one.", "Its volume ends 6% smaller than in the measured structure from which it began. The calculation leaves out thermal and zero-point expansion.", "Through its 3 Se and 1 Cl, Zn shares an edge with 1 Zn. That count leaves out B, C and N.", "The strongest bonds, judged by their lengths, form separate Zn₂B₂C₁₆N₈H₂₄Se₄Cl₂ groups, and the shortest contact between those is H–H at 2.36 Å. Between atoms other than H it is C–Se at 3.38 Å.", "The formation energy is relative to hcp Zn, α-rhombohedral B, graphite, N₂ molecules, H₂ molecules, trigonal Se and Cl₂ molecules.", "No moments survive from a start with parallel spins.", "The band gap is indirect, from the zone-boundary point k = (0.5, 0, 0) to Γ. The least direct gap lies at Γ. Here k is in the reciprocal axes of the conventional cell."]}, "run_times": {"relaxation_and_ground_state": ["The learned potential PET-MAD, first guess at the structure, which DFT may not use (58 atoms): 53 s on 4 vCPUs (AMD EPYC).", "r²SCAN+rVV10 single point, 2 runs (58 atoms, 18 k-points, spin-polarised): 12 to 28 s each on 16 vCPUs.", "r²SCAN+rVV10 relaxation, 5 runs (58 atoms): from 20 s (60 k-points, 2 steps) to 92 s (18 k-points, 11 steps) on 16 vCPUs, summing to 4.7 min.", "r²SCAN+rVV10 single point with band energies, 2 runs (58 atoms, 18 k-points): 15 s (bands at 29 k-points) and 64 s (bands at 95 k-points) on 16 vCPUs.", "Together these used 1.8 vCPU-hours."]}}